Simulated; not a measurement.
{"series": "A free film of non-polar orthorhombic (Pbcn) Hf0.5Zr0.5O2 with (010) faces, 6 layers of cations thick, at its crystal's own lattice, with n × (H2O taken up) on each face of the cell", "what_changes": "the number n", "about": "These values are gathered from the members' own records, and the series may have further members that aren't given here. A pair of members is compared in the methods that have both. The methods disagree on it if two put it in opposite orders, each by more than any stated margin, and it's otherwise too close to tell if one is within that margin. Signs are counted likewise. A percentage is null where the mean size is within the margin. Agreement between methods doesn't show that they're right.", "quantities": [{"quantity": "the mean surface energy of its two faces, against free H2O at 0 K, in J/m²", "methods_and_checks": ["Single points, in VASP unless another code is named, on r²SCAN+rVV10 structures that the learned potential PET-MAD searched, at 0 K with static nuclei. One-shot HSE06 is HSE06's energy and levels on r²SCAN+rVV10's orbitals, without self-consistency. r²SCAN+rVV10's adsorption energies of water, with no vibrations, against 10 heats measured on oxides' powders: 39% off on average (our mark is 25%), and 10 are too large in size; the changes between them are 59% off (mark 50%), and 26 of 33 go the right way. This missed our marks. r²SCAN+rVV10's adsorption energies of water and ammonia, with no vibrations, against 6 from thermal desorption off single faces of TiO2 and MgO: 24% off on average (our mark is 25%), and 5 are too large in size; the changes between them are 40% off (mark 50%), and 6 of 6 go the right way. This met our marks. r²SCAN+rVV10's surface energies with water, against 7 measured on powders: 62% off on average (our mark is 25%), and 0 are too large in size; the changes between them are 92% off (mark 50%), and 13 of 17 go the right way. This missed our marks. A search with twice the effort, from another seed, found a lower form, by over 0.02 J/m², in 3 of 34 films with an ending or moved ions that keep their phase. The largest gain was 0.09 J/m², or 8% of their mean surface energy. The records give the forms so found, but a film with no such start may have missed as much."], "members": [{"member": "n = 1", "note": "A film that we count as having left this phase is 0.30 J/m² lower in r²SCAN+rVV10. Any faces with which it leaves its phase are passed over, so its faces needn't be those that it has at other thicknesses. The bare film that its change counts from is only metastable, 0.08 J/m² over one that has left the phase, in r²SCAN+rVV10.", "r²SCAN+rVV10": 0.599, "r²SCAN": 0.526, "PBEsol": 0.391, "LDA": 0.255, "one-shot HSE06": 0.574, "HSE06": 0.564}, {"member": "n = 2", "note": "A film that we count as having left this phase is 0.31 J/m² lower in r²SCAN+rVV10. Any faces with which it leaves its phase are passed over, so its faces needn't be those that it has at other thicknesses. The bare film that its change counts from is only metastable, 0.08 J/m² over one that has left the phase, in r²SCAN+rVV10.", "r²SCAN+rVV10": -0.073, "r²SCAN": -0.112, "PBEsol": -0.187, "LDA": -0.458, "one-shot HSE06": -0.015, "HSE06": -0.021}], "agreement": {"margin": 0.02, "all methods": {"on_each_member's_sign": {"agree": 1, "disagree": 0, "too_close_to_tell": 1}, "on_each_pair's_order": {"agree": 1, "disagree": 0}}, "r²SCAN against r²SCAN+rVV10": {"on_each_member's_sign": {"agree": 2, "disagree": 0}, "on_each_pair's_order": {"agree": 1, "disagree": 0}, "mean_difference": -0.056, "mean_absolute_difference_as_percent_of_the_mean_size": 16.7, "mean_absolute_difference_in_changes_between_members_as_percent_of_their_mean_size": 5.1}, "PBEsol against r²SCAN+rVV10": {"on_each_member's_sign": {"agree": 2, "disagree": 0}, "on_each_pair's_order": {"agree": 1, "disagree": 0}, "mean_difference": -0.161, "mean_absolute_difference_as_percent_of_the_mean_size": 47.9, "mean_absolute_difference_in_changes_between_members_as_percent_of_their_mean_size": 14.0}, "LDA against r²SCAN+rVV10": {"on_each_member's_sign": {"agree": 2, "disagree": 0}, "on_each_pair's_order": {"agree": 1, "disagree": 0}, "mean_difference": -0.364, "mean_absolute_difference_as_percent_of_the_mean_size": 108.5, "mean_absolute_difference_in_changes_between_members_as_percent_of_their_mean_size": 6.1}, "one-shot HSE06 against r²SCAN+rVV10": {"on_each_member's_sign": {"agree": 1, "disagree": 0, "too_close_to_tell": 1}, "on_each_pair's_order": {"agree": 1, "disagree": 0}, "mean_difference": 0.0165, "mean_absolute_difference_as_percent_of_the_mean_size": 12.4, "mean_absolute_difference_in_changes_between_members_as_percent_of_their_mean_size": 12.4}, "HSE06 against r²SCAN+rVV10": {"on_each_member's_sign": {"agree": 2, "disagree": 0}, "on_each_pair's_order": {"agree": 1, "disagree": 0}, "mean_difference": 0.0085, "mean_absolute_difference_as_percent_of_the_mean_size": 12.9, "mean_absolute_difference_in_changes_between_members_as_percent_of_their_mean_size": 12.9}}}, {"quantity": "the film's energy over the compound's usual crystal, against free H2O at 0 K, in meV per cation", "methods_and_checks": ["Single points, in VASP unless another code is named, on r²SCAN+rVV10 structures that the learned potential PET-MAD searched, at 0 K with static nuclei. One-shot HSE06 is HSE06's energy and levels on r²SCAN+rVV10's orbitals, without self-consistency. r²SCAN+rVV10's adsorption energies of water, with no vibrations, against 10 heats measured on oxides' powders: 39% off on average (our mark is 25%), and 10 are too large in size; the changes between them are 59% off (mark 50%), and 26 of 33 go the right way. This missed our marks. r²SCAN+rVV10's adsorption energies of water and ammonia, with no vibrations, against 6 from thermal desorption off single faces of TiO2 and MgO: 24% off on average (our mark is 25%), and 5 are too large in size; the changes between them are 40% off (mark 50%), and 6 of 6 go the right way. This met our marks. r²SCAN+rVV10's surface energies with water, against 7 measured on powders: 62% off on average (our mark is 25%), and 0 are too large in size; the changes between them are 92% off (mark 50%), and 13 of 17 go the right way. This missed our marks. A search with twice the effort, from another seed, found a lower form, by over 0.02 J/m², in 3 of 34 films with an ending or moved ions that keep their phase. The largest gain was 0.09 J/m², or 8% of their mean surface energy. The records give the forms so found, but a film with no such start may have missed as much."], "members": [{"member": "n = 1", "note": "A film that we count as having left this phase is 0.30 J/m² lower in r²SCAN+rVV10. Any faces with which it leaves its phase are passed over, so its faces needn't be those that it has at other thicknesses. The bare film that its change counts from is only metastable, 0.08 J/m² over one that has left the phase, in r²SCAN+rVV10.", "r²SCAN+rVV10": 292.7, "r²SCAN": 248.3, "PBEsol": 251.1, "LDA": 262.9, "one-shot HSE06": 236.0, "HSE06": 235.5}, {"member": "n = 2", "note": "A film that we count as having left this phase is 0.31 J/m² lower in r²SCAN+rVV10. Any faces with which it leaves its phase are passed over, so its faces needn't be those that it has at other thicknesses. The bare film that its change counts from is only metastable, 0.08 J/m² over one that has left the phase, in r²SCAN+rVV10.", "r²SCAN+rVV10": 112.5, "r²SCAN": 77.4, "PBEsol": 95.9, "LDA": 71.7, "one-shot HSE06": 78.1, "HSE06": 78.6}], "agreement": {"margin": 3.0, "all methods": {"on_each_member's_sign": {"agree": 2, "disagree": 0}, "on_each_pair's_order": {"agree": 1, "disagree": 0}}, "r²SCAN against r²SCAN+rVV10": {"on_each_member's_sign": {"agree": 2, "disagree": 0}, "on_each_pair's_order": {"agree": 1, "disagree": 0}, "mean_difference": -39.7, "mean_absolute_difference_as_percent_of_the_mean_size": 19.6, "mean_absolute_difference_in_changes_between_members_as_percent_of_their_mean_size": 5.2}, "PBEsol against r²SCAN+rVV10": {"on_each_member's_sign": {"agree": 2, "disagree": 0}, "on_each_pair's_order": {"agree": 1, "disagree": 0}, "mean_difference": -29.1, "mean_absolute_difference_as_percent_of_the_mean_size": 14.4, "mean_absolute_difference_in_changes_between_members_as_percent_of_their_mean_size": 13.9}, "LDA against r²SCAN+rVV10": {"on_each_member's_sign": {"agree": 2, "disagree": 0}, "on_each_pair's_order": {"agree": 1, "disagree": 0}, "mean_difference": -35.3, "mean_absolute_difference_as_percent_of_the_mean_size": 17.4, "mean_absolute_difference_in_changes_between_members_as_percent_of_their_mean_size": 6.1}, "one-shot HSE06 against r²SCAN+rVV10": {"on_each_member's_sign": {"agree": 2, "disagree": 0}, "on_each_pair's_order": {"agree": 1, "disagree": 0}, "mean_difference": -45.5, "mean_absolute_difference_as_percent_of_the_mean_size": 22.5, "mean_absolute_difference_in_changes_between_members_as_percent_of_their_mean_size": 12.4}, "HSE06 against r²SCAN+rVV10": {"on_each_member's_sign": {"agree": 2, "disagree": 0}, "on_each_pair's_order": {"agree": 1, "disagree": 0}, "mean_difference": -45.5, "mean_absolute_difference_as_percent_of_the_mean_size": 22.5, "mean_absolute_difference_in_changes_between_members_as_percent_of_their_mean_size": 12.9}}}, {"quantity": "the film's gap, in eV", "methods_and_checks": ["Single points, in VASP unless another code is named, on r²SCAN+rVV10 structures that the learned potential PET-MAD searched, at 0 K with static nuclei. One-shot HSE06 is HSE06's energy and levels on r²SCAN+rVV10's orbitals, without self-consistency. The crystals' ionisation energies in HSE06, one-shot or self-consistent, against 9 from photoemission on oxides and GaN: 7% off on average (our mark is 10%), and 3 are too large in size; the changes between them are 71% off (mark 50%), and 24 of 27 go the right way. This missed our marks. A search with twice the effort, from another seed, found a lower form, by over 0.02 J/m², in 3 of 34 films with an ending or moved ions that keep their phase. The largest gain was 0.09 J/m², or 8% of their mean surface energy. The records give the forms so found, but a film with no such start may have missed as much. With hydrogen on the faces, the levels depend on which of several nearly tied arrangements is lowest. In 33 of our first 94 watered films with several forms, those within 0.1 eV of each other differed by over 0.5 eV in the vacuum's step, and by up to 1.9 eV, or 30% of an ionisation energy. One-shot gaps are wider than self-consistent ones by 10% in TiO2, 32% in CeO2, and within 5% of them in our other compounds that had both."], "members": [{"member": "n = 1", "note": "A film that we count as having left this phase is 0.30 J/m² lower in r²SCAN+rVV10. Any faces with which it leaves its phase are passed over, so its faces needn't be those that it has at other thicknesses. The bare film that its change counts from is only metastable, 0.08 J/m² over one that has left the phase, in r²SCAN+rVV10.", "r²SCAN+rVV10": 4.12, "one-shot HSE06": 5.4, "HSE06": 5.25}, {"member": "n = 2", "note": "A film that we count as having left this phase is 0.31 J/m² lower in r²SCAN+rVV10. Any faces with which it leaves its phase are passed over, so its faces needn't be those that it has at other thicknesses. The bare film that its change counts from is only metastable, 0.08 J/m² over one that has left the phase, in r²SCAN+rVV10.", "r²SCAN+rVV10": 4.84, "one-shot HSE06": 6.09, "HSE06": 5.99}], "agreement": {"margin": 0.05, "all methods": {"on_each_member's_sign": {"agree": 2, "disagree": 0}, "on_each_pair's_order": {"agree": 1, "disagree": 0}}, "one-shot HSE06 against r²SCAN+rVV10": {"on_each_member's_sign": {"agree": 2, "disagree": 0}, "on_each_pair's_order": {"agree": 1, "disagree": 0}, "mean_difference": 1.27, "mean_absolute_difference_as_percent_of_the_mean_size": 28.2, "mean_absolute_difference_in_changes_between_members_as_percent_of_their_mean_size": 4.2}, "HSE06 against r²SCAN+rVV10": {"on_each_member's_sign": {"agree": 2, "disagree": 0}, "on_each_pair's_order": {"agree": 1, "disagree": 0}, "mean_difference": 1.14, "mean_absolute_difference_as_percent_of_the_mean_size": 25.4, "mean_absolute_difference_in_changes_between_members_as_percent_of_their_mean_size": 2.8}}}, {"quantity": "the crystal's ionisation energy through the film's faces, as their mean, in eV", "methods_and_checks": ["Single points, in VASP unless another code is named, on r²SCAN+rVV10 structures that the learned potential PET-MAD searched, at 0 K with static nuclei. One-shot HSE06 is HSE06's energy and levels on r²SCAN+rVV10's orbitals, without self-consistency. The crystals' ionisation energies in HSE06, one-shot or self-consistent, against 9 from photoemission on oxides and GaN: 7% off on average (our mark is 10%), and 3 are too large in size; the changes between them are 71% off (mark 50%), and 24 of 27 go the right way. This missed our marks. A search with twice the effort, from another seed, found a lower form, by over 0.02 J/m², in 3 of 34 films with an ending or moved ions that keep their phase. The largest gain was 0.09 J/m², or 8% of their mean surface energy. The records give the forms so found, but a film with no such start may have missed as much. With hydrogen on the faces, the levels depend on which of several nearly tied arrangements is lowest. In 33 of our first 94 watered films with several forms, those within 0.1 eV of each other differed by over 0.5 eV in the vacuum's step, and by up to 1.9 eV, or 30% of an ionisation energy. One-shot gaps are wider than self-consistent ones by 10% in TiO2, 32% in CeO2, and within 5% of them in our other compounds that had both."], "members": [{"member": "n = 1", "note": "A film that we count as having left this phase is 0.30 J/m² lower in r²SCAN+rVV10. Any faces with which it leaves its phase are passed over, so its faces needn't be those that it has at other thicknesses. The bare film that its change counts from is only metastable, 0.08 J/m² over one that has left the phase, in r²SCAN+rVV10.", "r²SCAN+rVV10": 7.65, "one-shot HSE06": 8.41, "HSE06": 8.42}, {"member": "n = 2", "note": "A film that we count as having left this phase is 0.31 J/m² lower in r²SCAN+rVV10. Any faces with which it leaves its phase are passed over, so its faces needn't be those that it has at other thicknesses. The bare film that its change counts from is only metastable, 0.08 J/m² over one that has left the phase, in r²SCAN+rVV10.", "r²SCAN+rVV10": 6.56, "one-shot HSE06": 7.32, "HSE06": 7.33}], "agreement": {"margin": 0.05, "all methods": {"on_each_member's_sign": {"agree": 2, "disagree": 0}, "on_each_pair's_order": {"agree": 1, "disagree": 0}}, "one-shot HSE06 against r²SCAN+rVV10": {"on_each_member's_sign": {"agree": 2, "disagree": 0}, "on_each_pair's_order": {"agree": 1, "disagree": 0}, "mean_difference": 0.76, "mean_absolute_difference_as_percent_of_the_mean_size": 10.7, "mean_absolute_difference_in_changes_between_members_as_percent_of_their_mean_size": 0.0}, "HSE06 against r²SCAN+rVV10": {"on_each_member's_sign": {"agree": 2, "disagree": 0}, "on_each_pair's_order": {"agree": 1, "disagree": 0}, "mean_difference": 0.77, "mean_absolute_difference_as_percent_of_the_mean_size": 10.8, "mean_absolute_difference_in_changes_between_members_as_percent_of_their_mean_size": 0.0}}}, {"quantity": "the energy of the change from the bare film, against free H2O at 0 K, in eV for each (H2O taken up)", "methods_and_checks": ["Single points, in VASP unless another code is named, on r²SCAN+rVV10 structures that the learned potential PET-MAD searched, at 0 K with static nuclei. One-shot HSE06 is HSE06's energy and levels on r²SCAN+rVV10's orbitals, without self-consistency. r²SCAN+rVV10's adsorption energies of water, with no vibrations, against 10 heats measured on oxides' powders: 39% off on average (our mark is 25%), and 10 are too large in size; the changes between them are 59% off (mark 50%), and 26 of 33 go the right way. This missed our marks. r²SCAN+rVV10's adsorption energies of water and ammonia, with no vibrations, against 6 from thermal desorption off single faces of TiO2 and MgO: 24% off on average (our mark is 25%), and 5 are too large in size; the changes between them are 40% off (mark 50%), and 6 of 6 go the right way. This met our marks. r²SCAN+rVV10's surface energies with water, against 7 measured on powders: 62% off on average (our mark is 25%), and 0 are too large in size; the changes between them are 92% off (mark 50%), and 13 of 17 go the right way. This missed our marks. A search with twice the effort, from another seed, found a lower form, by over 0.02 J/m², in 3 of 34 films with an ending or moved ions that keep their phase. The largest gain was 0.09 J/m², or 8% of their mean surface energy. The records give the forms so found, but a film with no such start may have missed as much."], "members": [{"member": "n = 1", "note": "A film that we count as having left this phase is 0.30 J/m² lower in r²SCAN+rVV10. Any faces with which it leaves its phase are passed over, so its faces needn't be those that it has at other thicknesses. The bare film that its change counts from is only metastable, 0.08 J/m² over one that has left the phase, in r²SCAN+rVV10.", "r²SCAN+rVV10": -1.652, "r²SCAN": -1.444, "PBEsol": -1.5, "LDA": -2.045, "one-shot HSE06": -1.214, "HSE06": -1.223}, {"member": "n = 2", "note": "A film that we count as having left this phase is 0.31 J/m² lower in r²SCAN+rVV10. Any faces with which it leaves its phase are passed over, so its faces needn't be those that it has at other thicknesses. The bare film that its change counts from is only metastable, 0.08 J/m² over one that has left the phase, in r²SCAN+rVV10.", "r²SCAN+rVV10": -1.366, "r²SCAN": -1.235, "PBEsol": -1.216, "LDA": -1.596, "one-shot HSE06": -1.081, "HSE06": -1.082}], "agreement": {"margin": 0.03, "all methods": {"on_each_member's_sign": {"agree": 2, "disagree": 0}, "on_each_pair's_order": {"agree": 1, "disagree": 0}}, "r²SCAN against r²SCAN+rVV10": {"on_each_member's_sign": {"agree": 2, "disagree": 0}, "on_each_pair's_order": {"agree": 1, "disagree": 0}, "mean_difference": 0.169, "mean_absolute_difference_as_percent_of_the_mean_size": 11.2, "mean_absolute_difference_in_changes_between_members_as_percent_of_their_mean_size": 26.9}, "PBEsol against r²SCAN+rVV10": {"on_each_member's_sign": {"agree": 2, "disagree": 0}, "on_each_pair's_order": {"agree": 1, "disagree": 0}, "mean_difference": 0.151, "mean_absolute_difference_as_percent_of_the_mean_size": 10.0, "mean_absolute_difference_in_changes_between_members_as_percent_of_their_mean_size": 0.7}, "LDA against r²SCAN+rVV10": {"on_each_member's_sign": {"agree": 2, "disagree": 0}, "on_each_pair's_order": {"agree": 1, "disagree": 0}, "mean_difference": -0.311, "mean_absolute_difference_as_percent_of_the_mean_size": 20.6, "mean_absolute_difference_in_changes_between_members_as_percent_of_their_mean_size": 57.0}, "one-shot HSE06 against r²SCAN+rVV10": {"on_each_member's_sign": {"agree": 2, "disagree": 0}, "on_each_pair's_order": {"agree": 1, "disagree": 0}, "mean_difference": 0.362, "mean_absolute_difference_as_percent_of_the_mean_size": 24.0, "mean_absolute_difference_in_changes_between_members_as_percent_of_their_mean_size": 53.5}, "HSE06 against r²SCAN+rVV10": {"on_each_member's_sign": {"agree": 2, "disagree": 0}, "on_each_pair's_order": {"agree": 1, "disagree": 0}, "mean_difference": 0.356, "mean_absolute_difference_as_percent_of_the_mean_size": 23.6, "mean_absolute_difference_in_changes_between_members_as_percent_of_their_mean_size": 50.7}}}, {"quantity": "the mean surface stress, in N/m", "methods_and_checks": ["Single points, in VASP unless another code is named, on r²SCAN+rVV10 structures that the learned potential PET-MAD searched, at 0 K with static nuclei. One-shot HSE06 is HSE06's energy and levels on r²SCAN+rVV10's orbitals, without self-consistency. It hasn't been checked against measurements. A search with twice the effort, from another seed, found a lower form, by over 0.02 J/m², in 3 of 34 films with an ending or moved ions that keep their phase. The largest gain was 0.09 J/m², or 8% of their mean surface energy. The records give the forms so found, but a film with no such start may have missed as much."], "members": [{"member": "n = 1", "note": "A film that we count as having left this phase is 0.30 J/m² lower in r²SCAN+rVV10. Any faces with which it leaves its phase are passed over, so its faces needn't be those that it has at other thicknesses. The bare film that its change counts from is only metastable, 0.08 J/m² over one that has left the phase, in r²SCAN+rVV10.", "r²SCAN+rVV10": 0.08}, {"member": "n = 2", "note": "A film that we count as having left this phase is 0.31 J/m² lower in r²SCAN+rVV10. Any faces with which it leaves its phase are passed over, so its faces needn't be those that it has at other thicknesses. The bare film that its change counts from is only metastable, 0.08 J/m² over one that has left the phase, in r²SCAN+rVV10.", "r²SCAN+rVV10": 0.16}]}]}